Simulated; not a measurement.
{"formula": "CuAu2PS4", "space_group": "P1", "property": "electronic permittivity and Born charges", "method": {"name": "HSE06 perturbation theory, with the ions held, on the structure from r²SCAN", "program": "dft", "known_error": "In our tests of HSE06 on 19 crystals without moments, the electronic permittivity was typically 2% from the measured one, and at worst 35% too low."}, "notes": ["The indices and the reflectance, at normal incidence, hold well below the gap and above the vibrations, and the polarisability is by Clausius and Mossotti's relation. A single permittivity is a mean over directions, and the single index and the reflectance follow from the mean electronic permittivity. The principal indices are listed lowest first, and the birefringence is their spread.", "Tensors have x along a and y in the plane of a and b, and a Born tensor is that of the atom at its site's listed position, with a row for each direction of the field. An element's sites are numbered in the structure's order.", "The structure's stability wasn't tested in HSE06.", "The values leave out spin–orbit coupling.", "The remaining notes are on the crystal's structure and ground state.", "r²SCAN puts Cu's and Ag's filled d levels too high, so such a compound's gap is typically 0.6 to 1.1 eV too narrow, and can close.", "With spin–orbit coupling a gap in r²SCAN is usually too narrow, so it needn't be nearer the real one than the gap without."], "caution": "Some of these results are doubtful; see the notes after them.", "structure": {"cell": {"a": 5.914, "b": 5.968, "c": 6.129, "alpha": 118.1, "beta": 116.71, "gamma": 90.58}, "sites": [["Cu", "1a", 0, 0, 0], ["Au", "1a", 0.4802, 0.6387, 0.9466], ["Au", "1a", 0.4966, 0.7229, 0.4809], ["P", "1a", 0.7648, 0.2374, 0.4895], ["S", "1a", 0.0365, 0.5904, 0.6863], ["S", "1a", 0.4127, 0.2654, 0.2027], ["S", "1a", 0.697, 0.1824, 0.7728], ["S", "1a", 0.9074, 0.936, 0.291]], "relaxed_in": "r²SCAN", "starting_structure": "a calculated one from the Alexandria database"}, "values": {"electronic_permittivity": 7.11, "refractive_index": 2.67, "principal_refractive_indices": [2.583, 2.641, 2.774], "birefringence": 0.19, "reflectance_below_the_gap": 0.207, "electronic_polarisability_Å3_per_formula_unit": 26.2, "electronic_permittivity_tensor": [[7.01, 0.16, 0.27], [0.16, 7.37, 0.36], [0.27, 0.36, 6.97]], "born_charges_e": [{"site": "Cu", "mean": 0.84, "tensor": [[0.81, -0.24, 0], [0.08, 0.93, 0.14], [0.18, 0.02, 0.78]]}, {"site": "Au1", "mean": 0.79, "tensor": [[0.87, -0.42, -0.05], [-0.16, 0.92, 0.11], [-0.03, 0.1, 0.59]]}, {"site": "Au2", "mean": 0.6, "tensor": [[0.44, 0.11, -0.09], [0.1, 0.68, 0.08], [-0.1, -0.02, 0.68]]}, {"site": "P", "mean": 2.86, "tensor": [[2.41, 0.26, 0.19], [0.19, 3.37, -0.53], [-0.36, 0.97, 2.79]]}, {"site": "S1", "mean": -1.32, "tensor": [[-1.16, -0.57, -0.2], [-0.32, -1.68, -0.3], [-0.3, -0.81, -1.11]]}, {"site": "S2", "mean": -1.22, "tensor": [[-1.1, 0.49, -0.19], [0.27, -1.28, 0.47], [-0.16, 0.38, -1.29]]}, {"site": "S3", "mean": -1.33, "tensor": [[-1.12, 0, 0.12], [-0.33, -1.67, 0.41], [0.33, -0.03, -1.2]]}, {"site": "S4", "mean": -1.21, "tensor": [[-1.14, 0.37, 0.23], [0.16, -1.26, -0.37], [0.44, -0.62, -1.23]]}]}, "ground_state": {"method": "r²SCAN", "program": "dft", "energy_above_hull_meV_per_atom": 57, "magnetic_order": "none"}, "notes_on_the_results": {"notes": ["Where the gap without exact exchange is narrow or closed, as it is here, HSE06's electronic permittivity can be far off."]}, "run_times": {"this_property": ["HSE06 single point (8 atoms, 3×3×3 k-mesh): 15 s on 16 vCPUs (Intel Xeon).", "HSE06 DFPT permittivity and Born charges with their ground state (8 atoms, 3×3×3 k-mesh, 4×4×4 k-mesh for the field's response in a reduced basis, 8×8×8 k-mesh for the sum of the electric susceptibility, 2×2×2 k-mesh for the exact exchange in that response): 17 min on 32 vCPUs (Intel Xeon).", "Together these used 9.2 vCPU-hours."]}}